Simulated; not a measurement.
{"formula": "B4C", "space_group": "R-3m", "property": "the elastic constants, and the bulk, shear and Young's moduli", "method": {"name": "small strains, starting from the crystal as relaxed in MS2", "program": "VASP 6.6.1", "run_in": "MS2", "as_run": ["VASP strained the relaxed crystal, in MS2."], "in_general": "The cell is strained slightly along each independent direction, its atoms are relaxed, and the elastic constants are read from the stresses, in the ground state's own method and magnetic order. The moduli are Hill's means for a dense polycrystal at 0 K. They say how a perfect crystal gives at first, and nothing of when it yields or breaks. Our DFT code, VASP or ABINIT gives the forces and stresses, and our own scripts fit the constants to them. Outside our DFT code they also relax the atoms, and they correct VASP's stress for its cutoff.", "caveats": ["This is the ideal B₁₂(CCC) structure that was first published. Real boron carbide has mostly B₁₁C icosahedra and C–B–C chains, and a model of that is calculated apart."]}, "notes": ["VASP strained the relaxed crystal, in MS2."], "values": {"bulk_modulus_in_GPa": 242, "shear_modulus_in_GPa": 192, "Young's_modulus_in_GPa": 454}, "structure": {"cell": {"a": 5.609, "c": 12.074}, "sites": [["B", "18h", 0.1081, 0.8919, 0.3861], ["B", "18h", 0.1658, 0.8342, 0.1406], ["C", "3a", 0, 0, 0], ["C", "6c", 0, 0, 0.1102]], "relaxed_in": "MS2", "starting_structure": "a calculated one from the Materials Project"}, "notes_on_the_results": {"notes": ["Elastic constants in GPa (atoms relaxed under strains of about 1%, x along a and y in the plane of a and b): C₁₁ = 534, C₁₂ = 118, C₁₃ = 77.1, C₃₃ = 562, C₄₄ = 159, C₁₄ = 21.6.", "A polycrystal, by Hill's mean: bulk modulus 242 GPa, shear modulus 192 GPa, Young's modulus 454 GPa, Poisson's ratio 0.19."]}, "run_times": {"this_calculation": ["The learned potential PET-OMat, finite-difference Hessian to precondition DFT's relaxation, 5 runs (15 atoms): 8 to 9 s each on 4 vCPUs (AMD EPYC), summing to 44 s.", "VASP, MS2 relaxation in a fixed cell for the elastic constants, 4 runs (15 atoms, 175 k-points): from 1.7 min (3 steps) to 4.2 min (4 steps) on 16 vCPUs, summing to 10 min.", "VASP, MS2 relaxation in a fixed cell for the elastic constants (15 atoms, 175 k-points, 2 steps): 84 s on 4 vCPUs (Intel Xeon).", "Together these used 2.8 vCPU-hours."]}}